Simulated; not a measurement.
{"formula": "SrGe2", "space_group": "R-3m", "property": "orbital make-up of the electronic states", "method": {"name": "r²SCAN, with Löwdin's projections of the states", "program": "our DFT code", "known_error": "In our tests on 61 crystals, our DFT code and VASP agreed within 0.05 eV on a centre and 1 point on a share nine times in ten, but another choice of orbitals often changes a share by 10 to 60% of itself, and typically moves a centre by 0.1 eV, or by 0.3 for an early metal's d and 0.7 for a metal's p."}, "notes": ["Our DFT code projects the states on free atoms' orbitals, made orthogonal by Löwdin's method, and our own script averages over energy, so counts and shares are approximate.", "A shell's centre is the mean energy of the middle 80% of its filled states, over all its element's atoms, and its marks are the means around their 10% and 90% points. Its count includes its share of the bonds, so a formally empty shell has one too.", "Energies are from the Fermi level, and states are counted down to −17 eV. A shell may have gaps between its marks, so its centre is a mean and needn't be a level. Weight in a distant band can pull a mark far out, and the centre too.", "Densities of states are of both spins, and are converged to about 5%, except beside narrow peaks and in dips. Those at the Fermi level are averaged over about 0.1 eV, so beside a steep edge they take in its tail.", "The rest of the states lies in shells that aren't named, such as most elements' outer s, or in no orbital, as between the atoms. Most metals' empty p shells aren't projected on, so their neighbours' counts and shares take in part of that weight.", "The empty d shell of Sr is projected on for the shares, and not for the counts.", "The d shell of Sr is wide enough to take in part of the neighbours' states, so its weight at the Fermi level can be too high."], "values": {"filled_shells": {"Ge 4s": {"electrons_per_atom": 1.5, "centre_eV": -8.71, "lower_mark_eV": -11.2, "upper_mark_eV": -4.8}, "Ge 4p": {"electrons_per_atom": 3.1, "centre_eV": -2.95, "lower_mark_eV": -7.6, "upper_mark_eV": -1.4}}, "states_at_the_fermi_level_per_eV_per_atom": 0.13, "mean_states_per_eV_per_atom_in_ranges_from_the_fermi_level": {"−1.5 to 0 eV": 0.23, "−0.3 to 0 eV": 0.057, "0 to 0.3 eV": 0.23, "0 to 1.5 eV": 0.48}, "shares_at_the_fermi_level_percent": {"Sr 4d": 59, "Ge 4p": 25, "Ge 4s": 6, "the rest": 10}, "states_at_the_fermi_level_per_eV_per_atom_of_its_element": {"Sr 4d": 0.23, "Ge 4s": 0.012, "Ge 4p": 0.048}}, "structure": {"cell": {"a": 4.065, "c": 16.716}, "sites": [["Sr", "3a", 0, 0, 0], ["Ge", "6c", 0, 0, 0.1988]], "relaxed_in": "r²SCAN", "starting_structure": "a calculated one from the Alexandria database"}, "ground_state": {"method": "r²SCAN", "program": "our DFT code", "energy_above_hull_meV_per_atom": 37, "magnetic_order": "none"}, "notes_on_the_results": {"notes": ["Within 1.5 eV of the Fermi level the density of states, per eV and atom and averaged over about 0.1 eV, is highest (0.88) at the lower end of that range. Within 1.5 eV of the Fermi level it is lowest (0.039) at −0.20 eV.", "The remaining notes are on the crystal's structure and ground state.", "The crystal lies 37 meV per atom above another structure of this formula, a measured one (COD 7221212) in space group P-3m1."]}, "run_times": {"this_property": ["Our DFT code, r²SCAN single point with density of states, 2 runs (3 atoms, 10×10×10 k-mesh, 19×19×19 k-mesh for the density of states): 55 to 56 s each on 4 vCPUs (Intel Xeon).", "Of these, the runs added for the analysis of the shells (methods run: r²SCAN) used 3.7 vCPU-minutes.", "Of these, the runs added for the analysis of the Fermi level (methods run: r²SCAN) used 3.7 vCPU-minutes.", "A calculation may also rest on runs that weren't added for it."]}}